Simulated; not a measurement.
{"formula": "Tl4TeSe5", "space_group": "I4/m", "property": "electric field gradients and quadrupole couplings", "method": {"name": "r²SCAN+rVV10", "program": "dft", "known_error": "In our tests on 74 crystals, 83 quadrupole couplings of various elements lay typically 10% from the measured ones, and within 25% four times in five, though small ones can be far off."}, "notes": ["The gradients are for atoms at rest. Vzz is the tensor's principal value of largest size. A site's number counts its element's sites in the structure's order.", "Spin–orbit coupling is left out, which can move the gradients at and beside Tl and Te. In our tests it moved some heavy elements' by next to nothing, and Bi's in Bi₂Se₃ by over half.", "We haven't compared a gradient at Tl with measurement, so the known error doesn't cover it."], "caution": "Some of these results are doubtful; see the notes after them.", "values": {"sites": {"Tl": {"Vzz_1e21_V_per_m2": -7.33, "asymmetry": 0.99}, "Te": {"Vzz_1e21_V_per_m2": -21.7, "asymmetry": 0.0}, "Se1": {"Vzz_1e21_V_per_m2": 26.5, "asymmetry": 0.0, "Vzz_axis": "along c (towards a neighbouring Te)"}, "Se2": {"Vzz_1e21_V_per_m2": 13.7, "asymmetry": 0.99}}}, "structure": {"cell": {"a": 9.577, "c": 5.945}, "sites": [["Tl", "8h", 0.1964, 0.4083, 0], ["Te", "2a", 0, 0, 0], ["Se", "2b", 0, 0, 0.5], ["Se", "8h", 0.0987, 0.7192, 0]], "relaxed_in": "r²SCAN+rVV10", "starting_structure": "a calculated one from the Alexandria database"}, "ground_state": {"method": "r²SCAN+rVV10", "program": "dft", "energy_above_hull_meV_per_atom": 41, "magnetic_order": "none"}, "notes_on_the_results": {"notes": ["By Löwdin's projections, Se1's p orbital along the axis of Vzz holds 1.30 electrons, and the two across it 1.54 each on average; Se2's p orbital along the axis of Vzz holds 1.37 electrons, and the two across it 1.50 each on average. These counts move charge from anions to cations, so they compare only between sites with like neighbours, and to about 0.03 electron. In our tests such counts followed large changes of a gradient, but not always those of about 10%.", "At Tl and Te, a coarser mesh of k-points may change the gradient by up to a quarter, or by 0.04 × 10²¹ V/m² where it is small.", "Where the asymmetry is near 1, Vzz's sign and axis say little."]}, "run_times": {"this_property": ["r²SCAN+rVV10 single point with electric field gradients, 2 runs (10 atoms): 27 s (768 k-points) and 38 s (1,440 k-points) on 16 vCPUs (Intel Xeon).", "r²SCAN+rVV10 single point (10 atoms, 320 k-points): 18 s on 16 vCPUs (Intel Xeon).", "Together these used 22 vCPU-minutes."]}}